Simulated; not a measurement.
{"formula": "ZrTiGa", "space_group": "P4/nmm", "property": "magnetic moments under pressure", "method": {"name": "r²SCAN, from cells of slightly less and more volume with the shape and atoms relaxed, at 0 K", "program": "dft", "known_error": "In our tests of r²SCAN on three strongly magnetic metals, the net moment's fall with pressure was within 12% of the measured one in two of them, but three times too small in YFe₂, and in 29 crystals whose d ln m/d ln V was 1 or more, another meta-GGA found no magnetic order in half, and typically differed by a factor of two in the rest."}, "notes": ["The remaining notes are on the crystal's structure and ground state.", "r²SCAN can give a metal moments that are too large, or that the real one lacks, and can choose the wrong order."], "caution": "The crystal's structure or ground state is in some doubt; see the notes after the results.", "values": {"log_moment_slope_with_log_volume": 0.8, "hydrostatic_bulk_modulus_GPa": 118}, "structure": {"origin_choice": 2, "cell": {"a": 3.877, "c": 7.467}, "sites": [["Zr", "2c", 0.25, 0.25, 0.3528], ["Ti", "2a", 0.75, 0.25, 0], ["Ga", "2c", 0.25, 0.25, 0.7364]], "relaxed_in": "r²SCAN", "starting_structure": "a calculated one from the Alexandria database"}, "ground_state": {"method": "r²SCAN", "program": "dft", "energy_above_hull_meV_per_atom": 0, "magnetic_order": "ferromagnetic", "kind_of_order_is_decided_in_this_method": false}, "notes_on_the_results": {"notes": ["With 2% less and more volume (steps of 0.02 in ln V), and the shape and atoms relaxed, in the same magnetic order, the pressure changes by +2.46 and −2.27 GPa, which is a bulk modulus of 118 GPa. Each 1% of volume changes a by 0.35% and c by 0.30%.", "The integral of the spin density's size, which is 0.34 μB per atom, changes by −1.57% when squeezed and by +1.65% when stretched, so d ln m/d ln V is 0.80. The net moment changes by −0.007 and +0.008 μB per formula unit.", "The remaining notes are on the crystal's structure and ground state.", "The magnetic order is undecided, since the lowest states are too close to rank with confidence."]}, "run_times": {"this_property": ["r²SCAN relaxation in a fixed cell, 5 runs (6 atoms, 810 k-points, spin-polarised): from 13 s (2 steps) to 20 s (4 steps) on 16 vCPUs (AMD EPYC), summing to 84 s."]}}